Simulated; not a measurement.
{"step": "Mo(N(CH3)2)4* → Mo(N(CH3)2)3* + N(CH3)2*", "covered_by": "CH3*, 10 in the cell, or 5.7 a nm²", "face": "Mo(110)", "about": "Part of a network of reactions for the thermal atomic layer deposition of Mo on itself. The slab was cut from the crystal at rev-vdW-DF2's lattice (a = 3.149 Å), and is 6.7 Å thick, with its lowest 50% of atoms held. In rev-vdW-DF2's tests of this slab with Cl, CO and an adatom, a finer k-mesh than the energies' moved an energy of adsorption by up to 0.03 eV (1.5%), a wider cell (where the site was the same) by 0.02 eV (0.8%), and more held layers by 0.02 eV (0.9%), where the percentages are of those energies' mean size. ", "method": "Plane-wave PAW DFT in our DFT code. rev-vdW-DF2 made the structures and vibrations, from starts that learned potentials proposed, and r²SCAN+rVV10, optB88-vdW and RPBE are single points on those structures. optB88-vdW is close kin to rev-vdW-DF2, so their agreement shows little. RPBE has no dispersion, so it binds large fragments too weakly, to the slab and to each other. A star marks what is adsorbed. Energies are electronic, with no zero-point energy unless they say so. PET-MAD ran with D3 dispersion. The slab is Mo100, with its lowest 50 atoms held, in a cell of 1.75 nm² by 25 Å, with a dipole correction. Its k-mesh is 2×2 shifted for structures and 3×3 for energies, which are extrapolated from a Gaussian smearing of 0.2 eV. Each energy had a search for lower electronic states. rev-vdW-DF2's also tested for a magnet, and the other methods have spin only where it found one. In a bond or a structure the slab's atoms are marked (s) and the layer's (l), and z is from the slab's highest atom under the layer alone. Atoms count as bonded within 1.22 times the sum of their covalent radii plus 0.1 Å, and hollows of different stacking aren't told apart. Wavenumbers are with the slab held still, so by the reduced mass the stretch of a bond to one of its atoms is too low, by up to about half where that atom is much the lighter. The layer is held still too, so the stretch of a heavy atom's bond to one of its light atoms can be several times too low. The layer's copies are spectators, and whatever the equation names is added to them. Every structure has that same count, which stay whole on the slab but are arranged anew, and its energy is taken against the layer alone, as its own search arranged it, which needn't be the lowest way. What is added can squeeze the spectators into the rest of a small cell, which can cost more than on a wide face at this coverage. Only a metal atom that is added, bare or in a complex, may bond to spectators, and not if one of its ligands is their like. Any other bond to one counts as another species, and so as another step. Whether such a layer would form, or last at a process's temperature, isn't tested here. Each reactant and product is at its lowest found, in a cell of its own with the whole layer. But Mo(N(CH3)2)4* was sought by landing the free molecule, so a lower form may lie behind a barrier. A path may pass through such a form, and the values still count from the given one.", "the_layer_alone_in_rev-vdW-DF2": {"copies_by_their_bonds": {"C to 3 Mo; H to 1 Mo": 10}}, "search": "The learned potential PET-MAD began 18 scans and 40 guesses with the bonds half made, tried tops in 64 further arrangements of the spectators, and refined the lowest. DFT tried 2 of its lowest paths, and a lower one may exist. Moves between sites, of the spectators too, are taken to be faster than the step.", "known_errors": ["Against 15 barriers of small molecules on Ru, Rh, Ir and NiAl, derived from measurements (three are those of functionals that match molecular beams, one of them RPBE), the mean absolute error was 0.41 eV (46% of the mean size) in rev-vdW-DF2, 0.50 (55%) in r²SCAN+rVV10, 0.35 (39%) in optB88-vdW and 0.16 (18%) in RPBE. On average rev-vdW-DF2 put the 7 from the gas 0.56 eV (77%) too low, the 5 splittings on the surface 0.29 eV (31%) too low and the 3 recombinations 0.28 eV (22%) too high. In rev-vdW-DF2, 29 differences between them of over 0.2 eV (0.87 on average) were 58% off, and 86% had the right sign. So rev-vdW-DF2 missed our pass mark (0.2 eV and 25%, with differences under 50% off and 85% right in sign). RPBE met it. Trends between faces are barely tested. No measured case had a halogen, a precursor or a large ligand, or was on Mo or a silicide.", "In all 26 whole reactions that were checked against tabulated enthalpies (of metal halides, carbonyls and RuO₄), all four methods put the way from the gaseous precursor to the film too far uphill, by a mean 1.6 to 1.9 eV a molecule (47% to 57% of the mean size). Their spread doesn't show this error, and how it's shared among the steps is unknown.", "That check is of clean faces. Among spectators only two values were checked, water's binding among O on Ru and CO's barrier to burning among O on Rh (with 0.44 of a layer, against the measured 0.5), and the mean absolute error was 0.18 eV (20% of the mean size) in rev-vdW-DF2, 0.33 (37%) in r²SCAN+rVV10, 0.18 (21%) in optB88-vdW and 0.27 (30%) in RPBE. These are too few for a pass.", "A lower arrangement may exist. A fragment that is no step's reactant has seldom had such a start.", "Of 161 random states and tops on covered faces, a search twice as long from another seed found one lower by over 0.1 eV for 29 (18%), by 1.12 eV at most, and only a higher one for 25. It found one for 1 of the 2 that had none.", "In 14 random cases with no spin in the narrower cells, VASP's r²SCAN+rVV10 gave the saddles' heights over their two ends within 0.008 eV of this program's on average (1.0% of their mean size), and 0.04 eV at worst."], "outcome": "The top is a saddle that was converged on DFT's forces, with a negative curvature along its mode. DFT relaxations from its two sides gave the structures before and after it. Those could stop at 0.05 eV/Å, so either may be a shelf and no true minimum.", "top_above_the_reactants_eV": {"covered": {"rev-vdW-DF2": 0.51, "r²SCAN+rVV10": 0.44, "optB88-vdW": 0.52, "RPBE": 0.66, "range": "0.22 eV, 41% of their mean size (0.08 eV without RPBE)"}, "clean": {"rev-vdW-DF2": 0.05, "r²SCAN+rVV10": 0.05, "optB88-vdW": 0.04, "RPBE": -0.04}}, "top_above_the_free_molecule_eV": {"covered": {"rev-vdW-DF2": -0.13, "r²SCAN+rVV10": -0.36, "optB88-vdW": -0.38, "RPBE": 4.17, "range": "4.55 eV, 361% of their mean size (0.25 eV without RPBE)", "signs": "differ, but only by RPBE's"}, "clean": {"rev-vdW-DF2": -3.96, "r²SCAN+rVV10": -4.35, "optB88-vdW": -3.94, "RPBE": -0.52}}, "rise_of_the_top_from_the_clean_face_eV": {"rev-vdW-DF2": 3.83, "r²SCAN+rVV10": 3.99, "optB88-vdW": 3.56, "RPBE": 4.69, "range": "1.13 eV, 28% of their mean size (0.43 eV without RPBE)", "signs": "agree"}, "rates": {"about": "By transition-state theory, at kT/h over the highest in free energy of the top and the two sides, with no tunnelling, diffusion or count of equivalent paths. Where two fragments meet, a constant is per site, and is to be multiplied by both coverages. The adsorbate's atoms vibrate harmonically on a rigid slab, with imaginary modes and those under 50 cm⁻¹ raised to that, which understates the entropy of what is loosely bound. They leave out the layer's own vibrations and the entropy of its arrangements. The products apart have no energy here, so no rise to them is counted.", "°C": [200, 300, 400], "forward": {"rev-vdW-DF2_zero_point_change_to_the_top_eV": -0.01, "rev-vdW-DF2_prefactor_over_the_top_at_300_°C_per_s": "2.6e+12", "log10_rate_constant_per_s": {"rev-vdW-DF2": [7.1, 8.0, 8.7], "r²SCAN+rVV10": [7.8, 8.6, 9.2], "optB88-vdW": [7.0, 7.9, 8.6], "RPBE": [5.5, 6.7, 7.6], "range": [2.3, 1.9, 1.6], "range_without_RPBE": [0.8, 0.7, 0.6]}}, "from_the_gas": {"about": "Of an ideal gas that is trapped at every collision, and then either leaves or takes this step, on 15 sites a nm². It assumes a free way to where the path begins, which may be a ready hole in the layer, so the real chance may be orders of magnitude lower.", "collisions_per_site_and_s_at_10_Pa": [4900.0, 4400.0, 4100.0], "log10_chance_per_collision_if_the_way_in_is_free": {"rev-vdW-DF2": [-9.6, -9.7, -9.7], "r²SCAN+rVV10": [-7.2, -7.7, -8.0], "optB88-vdW": [-6.9, -7.4, -7.8], "RPBE": [-55.4, -47.4, -41.9], "range": [48.5, 40.0, 34.1], "range_without_RPBE": [2.7, 2.3, 1.9]}}}, "in_rev-vdW-DF2": {"apart": {"Mo(N(CH3)2)4*": "Mo to 3 Mo; N to 1 Mo (×3); H to 1 Mo"}, "along_the_path": {"before": {"eV_against_the_top_on_the_structures_mesh": -0.5, "parting_Mo1–N6_Å": 2.08, "bonded": "Mo to 3 Mo; N to 1 Mo (×3); H to 1 Mo"}, "top": {"eV_against_the_top_on_the_structures_mesh": 0.0, "parting_Mo1–N6_Å": 2.49, "bonded": "Mo to 3 Mo; N to 2 Mo; N to 1 Mo (×2); H to 1 Mo"}, "after": {"eV_against_the_top_on_the_structures_mesh": -0.33, "parting_Mo1–N6_Å": 3.21, "bonded": "Mo to 3 Mo; N to 2 Mo; N to 1 Mo (×2)"}}, "at_the_top": {"bonds_to_the_slab_Å": {"Mo1–Mo(s)": [2.56, 2.62, 2.83], "N6–Mo(s)": [2.33, 2.58], "N15–Mo(s)": [2.29], "N24–Mo(s)": [2.18], "H27–Mo(s)": [2.11]}, "own_bonds_Å": {"Mo1–N6": 2.49, "C2–N6": 1.47, "N6–C7": 1.48, "Mo1–N15": 2.15, "C11–N15": 1.48, "N15–C16": 1.46, "Mo1–N24": 2.21, "C20–N24": 1.46, "N24–C25": 1.45, "C25–H27": 1.15, "Mo1–N33": 2.09, "C29–N33": 1.45, "N33–C34": 1.45}, "bader_charge_e": -0.94, "bader_charges_e": {"Mo1": 1.14, "C2": 0.3, "N6": -1.09, "C7": 0.29, "C11": 0.3, "N15": -1.09, "C16": 0.31, "C20": 0.3, "N24": -1.09, "C25": 0.27, "C29": 0.34, "N33": -1.05, "C34": 0.35}, "work_function_eV": {"the_layer_alone": 3.5, "with_it": 3.46}, "wavenumbers_cm-1": "166i 43 87 91 102 117 143 147 153 160 175 182 190 201 205 208 215 231 236 244 248 255 273 288 295 298 309 334 352 361 364 402 431 451 466 495 515 526 532 885 901 926 940 985 993 1008 1030 1036 1039 1053 1054 1081 1084 1085 1089 1095 1102 1124 1130 1168 1172 1181 1202 1318 1351 1360 1365 1368 1377 1383 1385 1392 1405 1407 1411 1415 1418 1420 1424 1430 1433 1439 1442 1445 1448 1457 1506 2428 2610 2765 2806 2814 2827 2851 2854 2864 2867 2887 2921 2922 2926 2975 2981 2981 2994 3031 3038 3051 3093 3100 3167", "to_the_nearest_spectators_Å": ["H8–H(l) 1.90", "H28–H(l) 1.90", "H23–H(l) 1.92"], "structure_Å": "Mo1 0.00 0.00 2.17; C2 -1.64 2.63 2.88; H3 -2.51 2.42 2.24; H4 -1.75 3.66 3.25; H5 -1.67 1.97 3.76; N6 -0.39 2.46 2.13; C7 0.67 3.00 3.02; H8 0.57 4.09 3.13; H9 1.66 2.77 2.62; H10 0.59 2.55 4.02; C11 -1.87 -2.03 3.32; H12 -2.61 -2.80 3.05; H13 -0.88 -2.49 3.32; H14 -2.09 -1.70 4.36; N15 -1.94 -0.88 2.40; C16 -3.20 -0.21 2.73; H17 -4.06 -0.88 2.50; H18 -3.33 0.70 2.14; H19 -3.28 0.05 3.80; C20 1.50 -2.79 2.74; H21 2.26 -3.50 2.29; H22 1.68 -2.80 3.83; H23 0.51 -3.19 2.52; N24 1.66 -1.46 2.17; C25 3.04 -1.10 2.47; H26 3.33 -1.34 3.51; H27 3.74 -1.77 1.87; H28 3.25 -0.05 2.27; C29 -0.57 0.34 5.24; H30 -1.59 0.28 4.84; H31 -0.45 -0.50 5.96; H32 -0.49 1.27 5.84; N33 0.43 0.28 4.20; C34 1.74 0.36 4.83; H35 2.04 -0.59 5.33; H36 2.52 0.64 4.12; H37 1.74 1.14 5.62; Mo(s) -1.60 -1.20 0.15; Mo(s) 1.08 -1.16 0.09; Mo(s) 0.19 1.49 0.09; Mo(s) -0.74 3.98 0.07; Mo(s) 3.80 -1.20 -0.16; H(l) -0.82 5.03 2.24; H(l) 3.18 1.82 1.94; H(l) 0.23 -5.08 2.58"}}, "notes": ["Where a top lies below the reactants or the products, the barrier is only the rise to the higher of those.", "In RPBE the reactant lies above the free molecule at this structure, so barriers and rates from that state mean little there."], "doubts": ["The barrier to getting through the layer from the gas has no estimate here, and may be what limits this step.", "Some of these results are doubtful; see the notes after them."], "notes_on_the_results": {"doubts": ["In rev-vdW-DF2 1 of 4 starts of Mo(N(CH3)2)4* on the clean face didn't stay as they were. The lowest of those became Mo(N(CH3)2)3* + N(CH3)2*, 0.15 eV above the given state, which may be short-lived."]}, "run_times": ["a search for a fragment's layers with the learned potential PET-MAD (188 atoms): 8,677 s on 16 vCPUs (Intel Xeon).", "anneals by molecular dynamics, and relaxations with a learned potential, and not DFT (140 atoms): 128 s on one shared H100.", "relaxations with a learned potential, and not DFT (140 atoms): 3 s on one shared H100.", "rev-vdW-DF2 relaxation of a slab in our DFT code, 4 runs (140 atoms): 132 to 286 s each on 16 vCPUs (AMD EPYC, Intel Xeon).", "rev-vdW-DF2 single point on a slab in our DFT code, with a search for lower electronic states, 3 runs (140 atoms): 81 to 1,208 s each on 16 vCPUs (AMD EPYC, Intel Xeon).", "a search for a fragment's poses with the learned potential PET-MAD (137 atoms): 849 s on 16 vCPUs (AMD EPYC).", "a search for a step's saddles with the learned potential PET-MAD, 2 runs (137 to 177 atoms): 1,528 to 2,662 s each on 16 vCPUs (AMD EPYC, Intel Xeon).", "a search for a fragment's poses among spectators with the learned potential PET-MAD (177 atoms): 2,888 s on 16 vCPUs (Intel Xeon).", "rev-vdW-DF2 search for a saddle and its ends in our DFT code, with the learned potential PET-MAD choosing the steps (177 atoms): 2,427 s on 16 vCPUs (AMD EPYC).", "r²SCAN+rVV10 single point on a slab in our DFT code, with a search for lower electronic states, 2 runs (140 to 177 atoms): 563 to 603 s each on 16 vCPUs (Intel Xeon).", "optB88-vdW single point on a slab in our DFT code, with a search for lower electronic states, 2 runs (140 to 177 atoms): 108 to 141 s each on 16 vCPUs (AMD EPYC).", "RPBE single point on a slab in our DFT code, with a search for lower electronic states, 2 runs (140 to 177 atoms): 157 to 510 s each on 16 vCPUs (AMD EPYC, Intel Xeon).", "a run of our DFT code that needed more memory (177 atoms): 523 s on 16 vCPUs (Intel Xeon).", "rev-vdW-DF2 single point on a slab in our DFT code, with a search for lower electronic states (177 atoms): 355 s on 32 vCPUs (AMD EPYC).", "rev-vdW-DF2 force constants of an adsorbate by finite differences in our DFT code, 7 runs (177 atoms): 1,138 to 3,047 s each on 16 vCPUs (AMD EPYC, Intel Xeon)."]}